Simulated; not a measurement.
{"material": "amorphous SiO₂/largely crystalline HfO₂ with an oxide layer of Ta, at 3.6×10¹⁴ cations/cm²", "family": "thinner and thicker dipole layers between amorphous silica and largely crystalline hafnia", "design": {"dopant": "Ta", "codopant": null, "share": 50, "cations": 4}, "added_cations_1e14_per_cm2": {"Ta": 3.63}, "method": "Learned potentials made this structure. NEP89 quenched the two films, and PET-MAD relaxed them, and then, with every mass set to 25 u, melted the middle of the stack at 5000 K, held it at 3200 K for 4.5 ps, cooled it to 1400 K in 9 ps and then to 100 K, and relaxed it. r²SCAN at 500 eV (PAW, Γ point, dipole correction) then relaxed it for up to 12 steps, towards 0.12 eV/Å. Atoms tagged 0 stayed where the potentials put them, and those tagged 2 moved as one body. The undoped stacks' and crystalline oxides' values were calculated beforehand in the DFT code, with the same PAW files. A threshold shift is the vacuum step of a blank, which is the same stack with a layer of HfO₂, less this stack's. The blank's layer has as many cations as this one. What HSE06 adds to the blank is taken from a blank with eight. No cell was tested for whether bonds still join the silica to the hafnia.", "check_against_measurements": "At this dose the method failed its check. With La, Al and Y, mean shifts from the blank were 0.165 V off, where predicting no shift gives 0.166, though the three came out in the measured order. From the stack with no layer, which wasn't the check's zero, they were 0.05 V off. The measured values were interpolated or scaled from other doses, and the other elements and quantities are unchecked at this one. Measured with Ta alone, in other stacks: about +0.1 V from a cap of unknown dose (Sato et al., VLSI Symposium 2008).", "limits": "There is no silicon channel, gate metal or fixed charge, and the layer was put at the interface by hand. The potentials have no explicit long-range electrostatics. PET-MAD's energies favour large dipoles more than r²SCAN's do, so it probably exaggerates differences between layers. The slab's free faces can set its gap. The melt's height is fixed by an assumed volume for each oxide, which the added thickness mostly repeats.", "note": "This is one small glass. Its step scatters from glass to glass by 0.6 to 1.2 V, depending on the layer, so only the mean of many is a prediction. A state's shares are as the DFT code divides it among the atoms, and another division would give other shares.", "zero_of_the_shifts": "The blank only adds HfO₂ to HfO₂, which should shift nothing, yet its vacuum step lies 0.21 ± 0.05 V from that of the stack with no layer, for an unknown cause. So the zero of these shifts is unsure by about that much, and those from the blank were mostly more negative than the measured ones.", "threshold_shift_of_all_cells_V": {"mean": -0.264, "standard_error": 0.068, "cells": 128, "mean_from_the_stack_with_no_layer": -0.051}, "r2SCAN": {"vacuum_step_hafnia_less_silica_eV": -1.228, "slab_gap_eV": 3.919, "highest_filled_state_shares": {"O": 0.94, "Si": 0.0, "Hf": 0.06, "Ta": 0.0}, "lowest_empty_state_shares": {"O": 0.34, "Si": 0.02, "Hf": 0.02, "Ta": 0.62}, "threshold_shift_V": -0.303, "largest_force_left_eV_per_angstrom": 0.118, "dopants": {"Ta": {"effective_coordination_number": 4.34, "oxygen_bond_angstrom": 1.881, "share_of_its_oxygens_on_Si": 0.47, "share_of_its_oxygens_on_Hf": 0.4}}, "Si_O_Si_bridges": 41, "oxygens_on_one_Si": 14, "O_O_bonds": 0}, "structure_from_the_learned_potentials": {"cell_angstrom": [10.5, 10.5, 28.0], "elements": "O O O O O O Si O Si Si Si O O O O O Si Si Si O O O O O O Si Si Si O O O Si O O O O Si O O O O Si O O O O Si Si O O Si Si O O Si O O O O O Si Si Si Si O O O Si O O O Si O O Hf O O Hf Hf Hf O O O Hf O O O O Hf O O O Hf O O Hf O O O O Hf O Hf O O Hf O O O O O O Hf Hf Hf O Hf Hf O O O Hf Hf O Hf O O O Hf O Hf O O O O O O O O Hf Hf O O Hf O Ta O O Ta O O Ta O O O O O Ta", "tags": "01000110010010111010110110011101111010000110111101110000110000011010101022221112112112212212212122211122122221112211111112221112121121212122221111111111111111", "positions_angstrom": [[2.609, 7.785, 8.143], [7.14, 6.945, 12.409], [5.663, 5.964, 8.36], [4.306, 8.141, 6.195], [8.296, 1.01, 6.032], [8.605, 8.752, 11.433], [8.155, 10.28, 11.152], [8.242, 5.737, 7.355], [5.286, 4.387, 8.294], [9.025, 4.608, 11.182], [10.488, 8.053, 6.309], [6.395, 3.799, 7.285], [3.176, 2.226, 11.606], [2.153, 3.563, 5.575], [5.234, 3.828, 9.792], [1.144, 9.764, 9.396], [1.948, 3.259, 11.841], [8.825, 5.439, 5.869], [1.293, 8.196, 8.994], [3.838, 4.085, 7.632], [4.644, 0.939, 9.96], [2.058, 6.797, 13.055], [0.274, 1.742, 5.865], [7.418, 4.429, 11.057], [4.648, 8.713, 14.16], [6.728, 1.001, 6.362], [0.624, 3.317, 6.109], [3.808, 9.699, 13.21], [7.542, 7.087, 9.656], [9.493, 0.487, 10.595], [6.477, 1.127, 7.99], [5.775, 0.204, 9.099], [5.029, 4.901, 12.289], [6.943, 10.169, 10.068], [5.873, 2.435, 11.77], [6.797, 8.0, 7.379], [0.612, 3.425, 9.297], [1.538, 8.068, 5.791], [9.853, 0.628, 8.059], [2.889, 5.972, 6.12], [6.051, 10.086, 5.938], [1.823, 7.959, 11.944], [0.972, 1.863, 9.54], [4.785, 4.361, 5.215], [4.812, 0.388, 12.63], [1.637, 4.055, 10.42], [4.548, 1.483, 11.441], [0.122, 0.509, 9.446], [9.567, 6.902, 5.571], [9.649, 3.856, 9.885], [6.977, 9.931, 15.994], [8.145, 7.256, 11.124], [9.976, 4.324, 5.539], [4.895, 9.647, 8.259], [7.15, 6.618, 8.172], [6.222, 2.207, 5.378], [3.128, 8.968, 11.921], [1.437, 7.472, 10.438], [7.487, 4.775, 5.106], [0.604, 3.731, 7.663], [3.409, 4.463, 6.098], [5.507, 8.925, 6.941], [6.265, 3.812, 5.664], [5.872, 4.058, 11.264], [0.736, 2.395, 12.502], [0.049, 7.833, 7.961], [9.441, 4.158, 12.655], [2.859, 7.511, 6.559], [9.364, 6.202, 11.175], [9.984, 9.557, 5.96], [7.629, 0.545, 12.46], [9.77, 0.587, 6.452], [8.868, 3.556, 20.88], [1.875, 8.808, 20.887], [7.118, 10.221, 21.365], [3.618, 1.162, 22.894], [0.314, 1.422, 14.97], [5.629, 3.165, 18.908], [10.376, 4.221, 17.45], [5.37, 2.308, 22.468], [7.539, 8.947, 14.804], [6.94, 1.899, 18.59], [3.624, 8.853, 22.845], [8.677, 0.951, 18.508], [8.832, 5.825, 17.417], [1.871, 6.086, 21.077], [7.121, 6.412, 22.89], [7.01, 4.751, 19.262], [7.12, 4.971, 21.364], [1.871, 3.558, 20.883], [3.927, 5.968, 15.378], [5.373, 3.554, 20.881], [3.62, 10.22, 21.369], [7.057, 10.037, 19.301], [8.87, 8.805, 20.884], [0.674, 7.521, 14.351], [0.122, 6.412, 22.892], [5.369, 0.834, 21.08], [7.12, 1.163, 22.89], [3.195, 3.345, 15.527], [2.1, 6.717, 18.804], [0.348, 7.86, 18.661], [8.869, 2.309, 22.465], [3.622, 3.603, 22.839], [6.97, 7.422, 18.601], [1.872, 7.557, 22.47], [1.871, 0.835, 21.079], [0.12, 1.163, 22.892], [3.622, 6.41, 22.89], [3.79, 2.432, 18.504], [1.442, 2.984, 17.911], [3.403, 5.198, 19.242], [0.12, 10.222, 21.368], [3.621, 4.971, 21.364], [9.214, 6.998, 19.077], [0.036, 5.366, 19.276], [4.047, 7.818, 15.873], [6.815, 5.771, 17.549], [8.212, 10.379, 16.899], [0.596, 8.696, 12.752], [2.195, 8.303, 15.537], [5.371, 7.558, 22.466], [1.87, 2.308, 22.468], [0.12, 8.854, 22.843], [5.388, 9.043, 18.808], [3.732, 10.258, 19.251], [6.579, 6.388, 15.539], [8.87, 0.832, 21.077], [2.068, 1.179, 18.751], [5.369, 8.806, 20.881], [4.007, 4.457, 14.079], [1.705, 5.597, 17.225], [5.371, 6.083, 21.075], [5.292, 4.399, 17.324], [7.118, 8.854, 22.84], [0.14, 0.494, 19.21], [7.12, 3.605, 22.842], [5.713, 9.164, 16.745], [0.117, 3.605, 22.839], [0.12, 4.973, 21.365], [8.871, 7.558, 22.469], [8.871, 6.084, 21.078], [3.8, 7.698, 17.989], [3.15, 4.062, 17.305], [2.369, 4.237, 13.023], [7.589, 7.2, 14.23], [2.674, 0.002, 14.056], [5.602, 3.135, 14.217], [6.697, 1.742, 13.724], [10.408, 9.175, 15.29], [1.998, 0.222, 17.043], [1.294, 10.387, 15.361], [6.298, 0.662, 15.191], [10.498, 4.166, 15.38], [9.314, 6.666, 14.399], [8.321, 2.437, 14.289], [9.277, 2.666, 17.717], [10.143, 2.967, 14.012]]}, "structure_after_r2SCAN": {"cell_angstrom": [10.5, 10.5, 28.0], "elements": "O O O O O O Si O Si Si Si O O O O O Si Si Si O O O O O O Si Si Si O O O Si O O O O Si O O O O Si O O O O Si Si O O Si Si O O Si O O O O O Si Si Si Si O O O Si O O O Si O O Hf O O Hf Hf Hf O O O Hf O O O O Hf O O O Hf O O Hf O O O O Hf O Hf O O Hf O O O O O O Hf Hf Hf O Hf Hf O O O Hf Hf O Hf O O O Hf O Hf O O O O O O O O Hf Hf O O Hf O Ta O O Ta O O Ta O O O O O Ta", "tags": "01000110010010111010110110011101111010000110111101110000110000011010101022221112112112212212212122211122122221112211111112221112121121212122221111111111111111", "positions_angstrom": [[2.609, 7.785, 8.143], [7.236, 6.937, 12.339], [5.663, 5.964, 8.36], [4.306, 8.141, 6.195], [8.296, 1.01, 6.032], [8.771, 8.711, 11.305], [8.244, 10.227, 11.098], [8.242, 5.737, 7.355], [5.286, 4.387, 8.294], [9.105, 4.552, 11.164], [10.488, 8.053, 6.309], [6.395, 3.799, 7.285], [3.343, 2.242, 11.673], [2.153, 3.563, 5.575], [5.278, 3.802, 9.784], [1.173, 9.766, 9.366], [2.053, 3.229, 11.797], [8.825, 5.439, 5.869], [1.294, 8.197, 8.986], [3.838, 4.085, 7.632], [4.695, 0.896, 9.981], [2.084, 6.727, 12.955], [0.274, 1.742, 5.865], [7.502, 4.393, 10.988], [4.789, 8.559, 14.079], [6.728, 1.001, 6.362], [0.624, 3.317, 6.109], [3.954, 9.592, 13.174], [7.587, 7.057, 9.638], [9.55, 0.521, 10.579], [6.477, 1.127, 7.99], [5.815, 0.173, 9.096], [5.157, 4.803, 12.306], [7.014, 10.131, 10.028], [6.027, 2.36, 11.724], [6.797, 8.0, 7.379], [0.704, 3.396, 9.279], [1.538, 8.068, 5.791], [9.853, 0.628, 8.059], [2.889, 5.972, 6.12], [6.051, 10.086, 5.938], [1.892, 7.956, 11.918], [1.075, 1.832, 9.473], [4.785, 4.361, 5.215], [4.948, 0.309, 12.615], [1.773, 4.013, 10.365], [4.672, 1.436, 11.462], [0.168, 0.517, 9.42], [9.567, 6.902, 5.571], [9.753, 3.786, 9.898], [7.086, 9.754, 15.948], [8.254, 7.219, 11.073], [9.976, 4.324, 5.539], [4.895, 9.647, 8.259], [7.15, 6.618, 8.172], [6.222, 2.207, 5.378], [3.239, 8.907, 11.878], [1.43, 7.487, 10.431], [7.487, 4.775, 5.106], [0.604, 3.731, 7.663], [3.409, 4.463, 6.098], [5.507, 8.925, 6.941], [6.265, 3.812, 5.664], [5.974, 3.986, 11.237], [0.83, 2.331, 12.373], [0.049, 7.833, 7.961], [9.5, 4.088, 12.637], [2.859, 7.511, 6.559], [9.451, 6.143, 11.123], [9.984, 9.557, 5.96], [7.716, 0.401, 12.451], [9.77, 0.587, 6.452], [8.959, 3.233, 20.799], [1.966, 8.484, 20.806], [7.209, 9.898, 21.284], [3.709, 0.838, 22.813], [0.434, 1.268, 14.827], [5.728, 2.903, 18.816], [10.462, 3.95, 17.383], [5.461, 1.985, 22.387], [7.654, 8.792, 14.749], [7.046, 1.634, 18.561], [3.714, 8.529, 22.764], [8.788, 0.696, 18.48], [8.903, 5.523, 17.337], [1.962, 5.762, 20.996], [7.212, 6.088, 22.808], [7.088, 4.49, 19.177], [7.21, 4.648, 21.283], [1.961, 3.234, 20.802], [4.013, 5.82, 15.296], [5.464, 3.231, 20.8], [3.71, 9.897, 21.288], [7.154, 9.746, 19.23], [8.96, 8.482, 20.802], [0.767, 7.398, 14.317], [0.212, 6.088, 22.811], [5.459, 0.51, 20.999], [7.211, 0.839, 22.809], [3.272, 3.148, 15.44], [2.203, 6.453, 18.736], [0.412, 7.541, 18.612], [8.96, 1.985, 22.384], [3.712, 3.28, 22.758], [7.049, 7.143, 18.504], [1.963, 7.233, 22.388], [1.961, 0.512, 20.998], [0.21, 0.84, 22.811], [3.713, 6.086, 22.809], [3.892, 2.159, 18.433], [1.537, 2.729, 17.844], [3.506, 4.933, 19.162], [0.211, 9.899, 21.287], [3.711, 4.648, 21.282], [9.277, 6.679, 19.014], [0.108, 5.05, 19.206], [4.164, 7.658, 15.794], [6.889, 5.504, 17.439], [8.322, 10.147, 16.868], [0.731, 8.721, 12.803], [2.322, 8.168, 15.456], [5.462, 7.234, 22.384], [1.961, 1.985, 22.386], [0.21, 8.53, 22.762], [5.489, 8.774, 18.732], [3.817, 9.978, 19.175], [6.66, 6.202, 15.462], [8.961, 0.509, 20.996], [2.168, 0.937, 18.708], [5.459, 8.482, 20.8], [4.085, 4.296, 14.04], [1.803, 5.348, 17.167], [5.462, 5.76, 20.994], [5.384, 4.126, 17.223], [7.208, 8.531, 22.759], [0.244, 0.21, 19.153], [7.211, 3.282, 22.76], [5.819, 8.978, 16.68], [0.208, 3.281, 22.758], [0.211, 4.649, 21.284], [8.962, 7.234, 22.387], [8.962, 5.761, 20.997], [3.904, 7.442, 17.901], [3.23, 3.793, 17.248], [2.411, 4.206, 13.001], [7.678, 7.052, 14.176], [2.861, -0.1, 14.054], [5.698, 2.982, 14.192], [6.807, 1.603, 13.713], [10.508, 9.018, 15.3], [2.067, 0.067, 16.96], [1.402, 10.233, 15.273], [6.428, 0.519, 15.185], [10.607, 4.003, 15.321], [9.409, 6.539, 14.335], [8.439, 2.31, 14.238], [9.384, 2.383, 17.627], [10.264, 2.844, 13.926]]}, "run_times": ["melt and quench of 2 cells with the learned potential PET-MAD, 64 runs (158 atoms): 1,997 to 5,531 s each on 4 vCPUs (AMD EPYC, Intel Xeon).", "r²SCAN relaxation, 128 runs (158 atoms): 118 to 1,079 s each on 16 vCPUs (AMD EPYC, Intel Xeon).", "HSE06 single point, 4 runs (158 atoms): 459 to 984 s each on 16 vCPUs (AMD EPYC, Intel Xeon)."]}